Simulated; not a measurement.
{"formula": "ThNi2B2C", "space_group": "I4/mmm", "property": "phonon-limited electrical resistivity", "method": {"name": "Harmonic phonons and their coupling to the electrons by linear response in r²SCAN, without spin–orbit coupling, and then the Boltzmann equation, whose result our own script scales to the converged plasma energy", "program": "dft", "known_error": "In our tests it gave 0.35 to 1.6 times the measured resistivities of 37 compounds, and typically 0.85 times."}, "notes": ["The mesh of phonons stands for a supercell 11 Å wide. The electrons' smearing of 0.4 eV, with which the phonons were calculated, can hide a weak charge-density wave. For the sums over the Fermi surface, the phonons and their coupling were interpolated onto a much denser mesh.", "The resistivity that is given without an axis is the inverse of the conductivity's mean over directions, the mean free path is a mean too, and the plasma energy a root mean square.", "Spin–orbit coupling is left out, which may matter with Th.", "In our tests on 20 superconductors, λ in r²SCAN was typically 1.5 times the value inferred from experiment."], "caution": "Some of these results are doubtful; see the notes after them.", "values": {"resistivity_300K_microohm_cm": 27, "resistivity_by_axis_300K_microohm_cm": {"a": 24, "c": 37}, "resistivity_rise_300K_percent_per_K": 0.4, "resistivity_77K_microohm_cm": 3.7, "resistivity_of_8nm_wire_along_best_of_three_axes_300K_microohm_cm": 32, "current_weighted_mean_free_path_300K_nm": 3.7, "drude_lifetime_300K_fs": 6.5, "electronic_thermal_conductivity_by_wiedemann_franz_300K_W_per_m_K": 27, "plasma_energy_eV": 5.3, "plasma_energy_by_axis_eV": {"a": 5.5, "c": 4.8}, "root_mean_square_fermi_speed_1e6_m_per_s": 0.48, "states_of_both_spins_at_fermi_level_per_eV_per_atom": 0.54, "electron_phonon_coupling_lambda": 0.78, "transport_electron_phonon_coupling": 0.83, "phonon_energy_below_which_half_of_the_transport_coupling_lies_meV": 19, "phonon_energy_below_which_half_of_the_resistivity_at_77K_lies_meV": 12}, "structure": {"cell": {"a": 3.69, "c": 10.083}, "sites": [["Th", "2a", 0, 0, 0], ["Ni", "4d", 0, 0.5, 0.25], ["B", "4e", 0, 0, 0.3504], ["C", "2b", 0, 0, 0.5]], "relaxed_in": "r²SCAN", "starting_structure": "a calculated one from the Materials Project"}, "ground_state": {"method": "r²SCAN", "program": "dft", "energy_above_hull_meV_per_atom": 0, "magnetic_order": "none"}, "notes_on_the_results": {"notes": ["In μΩ cm, the resistivity is 1207 times the transport coupling, λ_tr, over the square of the plasma energy in eV, times 0.89 for how fully 300 K excites the phonons, and times 0.84 for the rest: the current favours the states that scatter least, and the bands change within kT of the Fermi level. The rise with temperature and the value at 77 K are by Ziman's formula, which at 77 K lay 10 to 80% above the full Boltzmann equation in our tests.", "The wire is a square one along a, the best of three directions at right angles, whose walls scatter every electron diffusely. Wires in other directions may differ: in our two tests on cubic metals, they gave up to 7% more in NiAl, and about twice as much in ReO₃.", "The mean free path isn't scaled to the converged plasma energy, and its convergence with the mesh for the Fermi surface wasn't checked. With an eighth of the points on the mesh for the Fermi surface, the resistivity comes out within 1%, and the wire's differs by 1%. The full mesh's density of states is within 3% of the converged one. The phonons' own mesh wasn't refined. The phonons were calculated directly at none of the wavevectors that would double the primitive cell, so an instability there could be missed."]}, "run_times": {"this_property": ["r²SCAN single point, 2 runs (6 atoms): 5 s (147 k-points) and 14 s (1,600 k-points) on 4 vCPUs (Intel Xeon).", "r²SCAN relaxation (6 atoms, 576 k-points, 4 steps): 14 s on 4 vCPUs (Intel Xeon).", "r²SCAN DFPT electron–phonon coupling with its ground state, Boltzmann resistivity and Eliashberg equations (6 atoms, 9×9×9 k-mesh, 3×3×3 q-mesh, 22×22×22 fine k- and q-mesh): 18 min on 60 vCPUs (AMD EPYC).", "Together these used 18 vCPU-hours."]}}